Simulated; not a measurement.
{"formula": "MgWFe4", "space_group": "F-43m", "property": "orbital make-up of the electronic states", "method": {"name": "r²SCAN, with Löwdin's projections of the states", "program": "our DFT code", "known_error": "In our tests on 61 crystals, our DFT code and VASP agreed within 0.05 eV on a centre and 1 point on a share nine times in ten, but another choice of orbitals often changes a share by 10 to 60% of itself, and typically moves a centre by 0.1 eV, or by 0.3 for an early metal's d and 0.7 for a metal's p."}, "notes": ["Our DFT code projects the states on free atoms' orbitals, made orthogonal by Löwdin's method, and our own script averages over energy, so counts and shares are approximate.", "A shell's centre is the mean energy of the middle 80% of its filled states, over all its element's atoms, and its marks are the means around their 10% and 90% points. Its count includes its share of the bonds, so a formally empty shell has one too.", "Energies are from the Fermi level, and states are counted down to −12 eV, or −17 for W 5d. A shell may have gaps between its marks, so its centre is a mean and needn't be a level. Weight in a distant band can pull a mark far out, and the centre too.", "Densities of states are of both spins, and are converged to about 5%, except beside narrow peaks and in dips. Those at the Fermi level are averaged over about 0.1 eV, so beside a steep edge they take in its tail.", "The rest of the states lies in shells that aren't named, such as most elements' outer s, or in no orbital, as between the atoms. Most metals' empty p shells aren't projected on, so their neighbours' counts and shares take in part of that weight.", "These states are calculated without spin–orbit coupling, which would split W 5d.", "The remaining notes are on the crystal's structure and ground state.", "r²SCAN puts the magnetic metals Cr, Fe and Co too low in energy beside many of their compounds, so one that has been made can seem unstable, most of all where that element is among its competing phases.", "The magnetic orders were compared without spin–orbit coupling, which is strong on W, and can change which is lowest.", "r²SCAN can give a metal moments that are too large, or that the real one lacks, and can choose the wrong order."], "values": {"filled_shells": {"W 5d": {"electrons_per_atom": 5.2, "centre_eV": -2.77, "lower_mark_eV": -4.7, "upper_mark_eV": -0.8}, "Fe 3d": {"electrons_per_atom": 6.8, "centre_eV": -2.61, "lower_mark_eV": -4.5, "upper_mark_eV": -0.9}}, "states_at_the_fermi_level_per_eV_per_atom": 0.51, "mean_states_per_eV_per_atom_in_ranges_from_the_fermi_level": {"−1.5 to 0 eV": 0.97, "−0.3 to 0 eV": 0.46, "0 to 0.3 eV": 0.61, "0 to 1.5 eV": 0.84}, "shares_at_the_fermi_level_percent": {"Fe 3d": 59, "W 5d": 22, "the rest": 19}, "states_at_the_fermi_level_per_eV_per_atom_of_its_element": {"W 5d": 0.68, "Fe 3d": 0.45}}, "structure": {"cell": {"a": 6.791}, "sites": [["Mg", "4a", 0, 0, 0], ["W", "4c", 0.25, 0.25, 0.25], ["Fe", "16e", 0.6254, 0.6254, 0.6254]], "relaxed_in": "r²SCAN", "starting_structure": "a calculated one from the Alexandria database"}, "ground_state": {"method": "r²SCAN", "program": "our DFT code", "energy_above_hull_meV_per_atom": 199, "magnetic_order": "ferrimagnetic"}, "notes_on_the_results": {"notes": ["Within 1.5 eV of the Fermi level the density of states, per eV and atom and averaged over about 0.1 eV, is highest (2.10) at the lower end of that range. Within 1.5 eV of the Fermi level it is lowest (0.39) at −0.25 eV."]}, "run_times": {"this_property": ["Our DFT code, r²SCAN single point with density of states (6 atoms, 9×9×9 k-mesh, 17×17×17 k-mesh for the density of states, spin-polarised): 40 s on 4 vCPUs (AMD EPYC)."]}}